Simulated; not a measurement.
{"material": "amorphous Ge₄₉In₁₄Se₃₇", "family": "infrared chalcogenide glasses", "design": {"base": "Ge", "second": "Se", "second_percent": 37, "third": "In", "third_percent": 14, "fourth": null, "fourth_percent": 0}, "nominal_atomic_percent": {"Ge": 49.0, "In": 14.0, "Se": 37.0}, "method": "One cell of this glass, which learned potentials quenched from the melt and DFT then relaxed. One cell's values scatter about the glass's. The melts were cooled under a load, which was chosen to bring six trial glasses near their measured densities. So fast a quench leaves more disorder than a real glass has, and the composition may really crystallise or unmix. VASP then calculated the cells in r²SCAN+rVV10 at one k-point, without spin. A cell counts as relaxed if no force is over 0.15 eV/Å. A learned potential proposes how the ions follow a strain or a field, and directions in which it slides are pinned. That can leave one cell's modulus a fifth too high. The moduli are Voigt's averages, an upper bound. Neighbours are counted within 0.4 Å of the sum of their covalent radii but not across four-membered rings, and their means are over the atoms. The mean bond length averages each kind of bond's median. The formation energy is from the elements' crystals and molecules, whose runs had their own cutoff and k-meshes, with no correction. The electrons' responses are plain r²SCAN's. The spectrum is of independent electrons on a finer mesh, with the empty bands raised by HSE06's shift. Tauc's line is fitted where α is 100,000 to 400,000 per cm. The index is at 1550 nm, from that spectrum alone. The index leaves out the defects' absorption, below the Tauc gap or under 0.25 eV in r²SCAN. A nearly gapless cell's index can be a fifth from the others'.", "check_against_measurements": {"summary": "Against measurements on chalcogenide films and glasses, this method's mean error, and its root-mean-square error in a change, were: density 3% low and 4% (32 cases, and 1 with no value); Young's modulus 14% low and 20% (32 cases); index 7% high and 11% (18 cases); dielectric constant κ 4% high and 24% (8 cases, and 2 with no value); Tauc gap 22% low and 29% (27 cases). Over amorphous materials of all sorts, they were 1% high and 2% for 50 bond lengths, and 1% high and 13% for 53 coordination numbers. Between like materials the Tauc gap did no better than predicting no change. There were too few cases to judge dielectric constant κ. No formation energy or thermal conductivity was compared.", "properties": {"density": {"bar": "met", "least_change_taken_as_resolved": "10%"}, "Young's modulus": {"bar": "missed, with an error in a change of 20%, against a bar of 13% and 44% for predicting no change", "least_change_taken_as_resolved": "22%"}, "refractive index": {"bar": "missed, with an error in a change of 11%, against a bar of 3.5% and 22% for predicting no change", "least_change_taken_as_resolved": "13%"}, "mean bond length": {"bar": "missed, with an error in a change of 2.7% among films, against a bar of 2% and 22% for predicting no change", "least_change_taken_as_resolved": "4%"}, "mean coordination number": {"bar": "missed, with an error in a change of 13% (15% among films), against a bar of 10% and 69% for predicting no change", "least_change_taken_as_resolved": "17%"}}, "failed": {"Tauc gap, between like materials": "an error in a change of 29%, against a bar of 9% and 24% for predicting no change"}}, "atoms_in_the_cell": {"Ge": 49, "In": 14, "Se": 37}, "density_g_per_cm3": 5.22, "youngs_modulus_gpa": 45.861, "mean_coordination": 3.44, "mean_bond_length_angstrom": 2.56, "formation_energy_ev_per_atom": -0.136, "refractive_index": 3.943, "tauc_gap_ev": 0.479, "bulk_modulus_gpa": 32.371, "shear_modulus_gpa": 18.143, "hse06_gap_between_levels_at_gamma_ev": 0.618, "failures": ["It gave no response to a field. The electrons didn't reach self-consistency."], "structure_from_the_learned_potential": {"cubic_cell_side_angstrom": 13.729, "positions_angstrom": {"Ge": [[11.818, 13.287, 2.213], [10.692, 9.325, 6.618], [13.523, 4.282, 13.647], [3.898, 4.314, 8.715], [12.101, 7.54, 12.358], [0.399, 12.478, 7.086], [11.113, 1.865, 2.129], [4.513, 0.623, 7.806], [11.936, 12.073, 0.093], [0.156, 9.654, 4.478], [5.388, 5.77, 1.918], [3.145, 10.013, 1.126], [1.236, 10.927, 2.539], [3.664, 9.885, 5.011], [10.701, 11.986, 9.451], [5.009, 12.536, 11.343], [2.531, 13.622, 6.472], [8.398, 7.759, 13.566], [11.37, 10.021, 4.355], [7.959, 3.335, 3.753], [7.263, 6.795, 3.19], [12.48, 5.722, 10.716], [7.633, 11.466, 6.479], [8.582, 11.093, 1.561], [12.683, 8.94, 8.02], [9.228, 10.545, 8.088], [0.784, 10.079, 6.883], [13.389, 6.573, 8.589], [9.842, 3.391, 12.676], [9.936, 8.845, 12.031], [8.217, 1.519, 11.911], [2.135, 6.222, 8.778], [3.104, 6.88, 2.452], [8.414, 8.672, 2.114], [12.52, 13.474, 8.697], [6.706, 13.107, 8.073], [4.458, 4.615, 6.156], [0.629, 13.335, 2.367], [9.549, 7.206, 6.324], [8.29, 5.337, 12.991], [11.996, 0.32, 12.319], [11.874, 2.454, 13.63], [5.43, 3.941, 3.638], [10.13, 11.914, 3.377], [6.055, 9.641, 5.825], [9.811, 11.134, 13.083], [7.202, 7.412, 5.572], [1.253, 5.542, 5.15], [9.734, 13.166, 11.517]], "In": [[1.834, 1.854, 3.195], [11.21, 5.972, 4.647], [6.11, 13.564, 4.045], [2.925, 9.834, 8.391], [3.403, 2.245, 13.713], [0.511, 9.159, 12.527], [5.367, 1.48, 11.764], [8.484, 8.641, 9.773], [12.803, 1.779, 5.71], [8.113, 1.51, 7.259], [1.265, 11.875, 11.818], [7.994, 5.046, 10.288], [5.223, 10.817, 13.336], [5.795, 7.682, 10.374]], "Se": [[13.121, 10.185, 1.103], [3.399, 12.411, 4.533], [12.345, 3.33, 3.638], [6.411, 5.739, 7.04], [1.881, 13.597, 0.148], [12.244, 6.166, 0.634], [9.098, 12.994, 5.246], [13.721, 7.284, 3.851], [3.102, 12.154, 9.851], [6.326, 4.333, 0.201], [4.473, 1.923, 2.594], [6.567, 12.307, 1.329], [5.577, 2.095, 6.256], [1.786, 2.177, 5.836], [2.511, 7.869, 0.182], [10.685, 8.266, 2.816], [6.037, 8.251, 13.13], [12.312, 10.199, 10.076], [0.794, 4.736, 11.55], [12.989, 12.963, 5.054], [9.294, 3.179, 5.732], [2.778, 6.946, 6.521], [3.479, 2.022, 9.548], [0.054, 0.383, 10.686], [10.858, 3.93, 10.533], [13.075, 5.046, 6.785], [2.908, 7.997, 10.296], [4.574, 9.029, 2.827], [9.1, 5.238, 2.791], [9.63, 6.454, 8.621], [7.654, 2.499, 9.7], [5.477, 9.633, 8.124], [11.604, 1.794, 7.959], [1.75, 3.964, 1.352], [5.168, 5.055, 10.617], [7.085, 12.083, 10.212], [8.724, 1.666, 2.164]]}}, "structure_relaxed_by_dft": {"cubic_cell_side_angstrom": 13.703, "positions_angstrom": {"Ge": [[11.891, 13.185, 2.297], [10.648, 9.315, 6.517], [13.51, 4.283, 13.593], [3.741, 4.451, 8.798], [12.126, 7.532, 12.326], [0.486, 12.33, 7.098], [11.209, 1.776, 2.126], [4.435, 0.741, 7.857], [11.932, 11.988, 0.175], [0.17, 9.517, 4.364], [5.346, 5.727, 1.957], [3.237, 10.044, 1.067], [1.301, 10.856, 2.487], [3.643, 10.013, 5.031], [10.715, 11.894, 9.477], [5.001, 12.863, 11.373], [2.585, 13.555, 6.481], [8.338, 7.727, 13.505], [11.378, 9.94, 4.262], [7.849, 3.219, 3.672], [7.225, 6.788, 3.211], [12.395, 5.675, 10.691], [7.538, 11.377, 6.533], [8.56, 11.078, 1.568], [12.648, 8.875, 7.903], [9.223, 10.508, 8.062], [0.885, 9.905, 6.796], [13.19, 6.502, 8.505], [9.811, 3.248, 12.75], [9.971, 8.819, 12.072], [8.158, 1.387, 12.115], [1.933, 6.275, 8.769], [3.14, 7.015, 2.453], [8.368, 8.649, 2.08], [12.52, 13.372, 8.696], [6.641, 13.145, 8.032], [4.358, 4.609, 6.256], [0.715, 13.273, 2.385], [9.581, 7.168, 6.256], [8.312, 5.271, 13.076], [12.017, 0.244, 12.361], [11.953, 2.389, 13.617], [5.305, 3.933, 3.684], [10.137, 11.837, 3.381], [5.978, 9.496, 5.956], [9.797, 11.134, 13.057], [7.197, 7.309, 5.643], [1.274, 5.495, 5.15], [9.773, 13.161, 11.505]], "In": [[1.672, 1.957, 3.172], [11.168, 5.995, 4.474], [6.372, 0.295, 3.957], [2.813, 9.875, 8.583], [3.304, 2.346, 13.643], [0.612, 9.104, 12.243], [5.222, 1.98, 11.532], [8.799, 8.481, 9.712], [12.748, 1.715, 5.782], [8.12, 1.585, 7.296], [1.31, 11.898, 11.846], [8.206, 4.993, 10.321], [5.294, 10.931, 13.235], [6.176, 7.438, 9.985]], "Se": [[13.214, 10.1, 0.995], [3.811, 12.516, 4.647], [12.406, 3.221, 3.656], [6.379, 5.71, 7.184], [2.006, 13.555, 0.2], [12.152, 6.112, 0.597], [8.985, 12.88, 5.227], [13.691, 7.126, 3.694], [3.093, 12.238, 9.843], [6.294, 4.304, 0.206], [4.31, 1.969, 2.543], [6.507, 12.24, 1.539], [5.492, 2.259, 6.366], [1.761, 2.114, 5.859], [2.545, 7.865, 0.164], [10.676, 8.241, 2.637], [6.091, 8.335, 12.792], [12.42, 10.142, 9.971], [0.751, 4.639, 11.444], [12.98, 12.881, 5.093], [9.2, 3.265, 5.649], [2.606, 7.094, 6.538], [3.177, 2.126, 9.501], [0.044, 0.426, 10.689], [10.821, 3.835, 10.579], [13.0, 4.965, 6.673], [2.559, 7.987, 10.401], [4.643, 9.127, 2.886], [9.043, 5.195, 2.741], [9.85, 6.275, 8.453], [7.529, 2.449, 9.821], [5.38, 9.489, 8.31], [11.379, 1.637, 7.943], [1.697, 4.097, 1.384], [4.916, 5.204, 10.739], [6.958, 12.132, 10.161], [8.837, 1.654, 2.015]]}}, "run_times": ["melt and quench on a learned NEP in LAMMPS, and an anneal on PET-MAD-S 1.6, 6 runs (100 atoms): 802 to 898 s each on 4 vCPUs (Intel Xeon).", "r²SCAN+rVV10 relaxation in VASP, 6 runs (100 atoms): 557 to 2,089 s each on 16 vCPUs (AMD EPYC).", "r²SCAN response to a field in VASP, 3 runs (100 atoms): 1,147 to 3,859 s each on 16 vCPUs (AMD EPYC, Intel Xeon).", "r²SCAN+rVV10 force constants in VASP, 3 runs (100 atoms): 408 to 1,097 s each on 16 vCPUs (AMD EPYC, Intel Xeon).", "r²SCAN+rVV10 elastic constants in VASP, 6 runs (100 atoms): 506 to 2,665 s each on 16 vCPUs (AMD EPYC, Intel Xeon).", "HSE06 levels in VASP, 4 runs (100 atoms): 134 to 268 s each on 16 vCPUs (AMD EPYC, Intel Xeon).", "r²SCAN optical spectrum in VASP, 4 runs (100 atoms): 305 to 559 s each on 16 vCPUs (AMD EPYC, Intel Xeon).", "r²SCAN response to a field in VASP, with no result: 12,555 s on 16 vCPUs (AMD EPYC)."]}